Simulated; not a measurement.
{"material": "amorphous Zn₀.₇Ti₀.₃O₁.₁₁N₀.₁₂ on monolayer MoTe₂", "family": "amorphous insulators on monolayer channels", "design": {"channel": "MoTe2", "host": "Zn", "guest": "Ti", "share": 0.3, "nitrogen": 0.1}, "what": "one periodic stack of amorphous Zn₀.₇Ti₀.₃O₁.₁₁N₀.₁₂ and monolayer MoTe₂, with two interfaces", "formula": "Mo12Ti23Zn54H8N10O89Te24", "method": "A stack is periodic, with one perfect trigonal prismatic sheet of 12 formula units between the two faces of a film of the insulator. The film was melted and quenched alone by the learned potential PET-MAD, with every mass set to 25 u, and four hydrogens on each face, which extra anions balance (two H₂O in an oxide). Restraints kept it within 21 Å, the anions apart, and each hydrogen on an anion near its face. That potential, with D3's dispersion, laid the sheet on the film and set the stack's height. Then r²SCAN+rVV10 relaxed its atoms for up to about eight steps at Γ, and r²SCAN at one other k-point lined up the sheet and the film's middle by the potentials at their atoms. The insulator's edges are medians over 6 cells of the glass alone, which PET-MAD quenched and r²SCAN relaxed. They are from PBE0 with 1/ε∞ of exact exchange, in one snapshot of PET-MAD's zero-point and 300 K vibrations. The sheet is cut from the 2H crystal, as r²SCAN+rVV10 relaxes that. Its edges are the free sheet's in HSE06, each moved as spin–orbit coupling moves r²SCAN's. The code is our DFT code, but for the crystal, the spin–orbit shifts and the glass's ε∞, which are VASP's.", "check_against_measurements": {"summary": "This method failed its check, against 20 barriers for holes by photoemission on MoS₂ and WS₂ of one or more layers. A change of insulator was 1.31 eV off (root mean square), where 0.5 was allowed and predicting no change gives 1.28. The values were 1.0 eV off, and the worst, one each of TiO₂ and ZnO, 2.5 eV. Three changes of channel on silica were 0.95 eV off, against 0.57. Six conduction edges by internal photoemission were from 0.4 eV too low to 1.4 eV too high. These figures are from before hydrogen was tethered to the anions in the melt. The channel's gap, which the barrier for electrons subtracts, is unchecked, as are the density, the permittivity and the bonds.", "properties": {}}, "caveats": ["The barriers rest on the dipoles of the film's faces, which the potential and the assumed amount of hydrogen set, and the standard errors leave that out. The potential feels no long-range field, and nothing keeps a film unpolarised. So a stack's barriers are for the film's middle, between faces whose own can differ by 2 eV. An insulator that is grown on a sheet may meet it quite differently, and its screening of the sheet's gap isn't included.", "A stack has a gap if r²SCAN gives it over 0.3 eV at its one k-point. The others are averaged in, and the mean is unsound if they are the majority.", "By our own rule, a cell is partly crystallised if its cations' strongest Bragg peak is over half a perfect crystal's. Glassy ones have 0.15 to 0.4 of it, and some lie between.", "The hybrid's gaps of these glasses can miss those of real films by about 2 eV either way. Silica's is 9.9 eV against a measured 8.9 (Afanas'ev and Stesmans, 2000).", "The quick quench leaves defects in some films, such as molecules of water, or silicon with under four anions."], "this_stack": {"electron_barrier_ev": 0.686, "hole_barrier_ev": 1.889, "r2scan_gap_at_one_k_point_ev": 1.498}, "mean_of_all_stacks": {"electron_barrier_ev": 0.998, "hole_barrier_ev": 1.577, "percent_with_a_gap": 100.0}, "partly_crystallised": false, "strongest_bragg_peak_of_the_cations": 0.228, "closest_pair_across_without_hydrogen": {"atoms": "Te–Zn", "angstrom": 2.93}, "hydrogens_on_no_anion": 0, "oxygens_with_two_or_more_hydrogens": 0, "quench_ps": 15.6, "structure_from_learned_potential": {"lattice_angstrom": [[12.271, 0.0, 0.0], [-6.135, 10.627, 0.0], [0.0, 0.0, 26.06]], "sites_fractional": [["Mo", 0.1604, 0.6582, 0.0589], ["Te", 0.8259, 0.3245, 0.9913], ["Te", 0.8277, 0.3213, 0.1261], ["Mo", 0.3283, 0.9901, 0.0603], ["Te", 0.9935, 0.6575, 0.9897], ["Te", 0.9942, 0.6561, 0.1292], ["Mo", 0.1627, 0.1582, 0.0595], ["Te", 0.8282, 0.8243, 0.9911], ["Te", 0.8272, 0.8243, 0.1281], ["Mo", 0.3291, 0.4909, 0.0582], ["Te", 0.9954, 0.1555, 0.99], ["Te", 0.9956, 0.159, 0.1281], ["Mo", 0.4946, 0.8242, 0.0598], ["Te", 0.1627, 0.4922, 0.9898], ["Te", 0.1619, 0.491, 0.1262], ["Mo", 0.4924, 0.3236, 0.0587], ["Te", 0.1627, 0.9893, 0.9919], ["Te", 0.1615, 0.9912, 0.1289], ["Mo", 0.6599, 0.6571, 0.0597], ["Te", 0.3267, 0.3234, 0.9886], ["Te", 0.3287, 0.3255, 0.1283], ["Mo", 0.827, 0.9918, 0.0596], ["Te", 0.4955, 0.659, 0.99], ["Te", 0.4932, 0.6561, 0.1287], ["Mo", 0.6588, 0.1541, 0.0589], ["Te", 0.3282, 0.8249, 0.9909], ["Te", 0.3272, 0.8227, 0.1291], ["Mo", 0.8285, 0.4919, 0.0598], ["Te", 0.493, 0.1553, 0.9905], ["Te", 0.4942, 0.1596, 0.1273], ["Mo", 0.9948, 0.823, 0.0602], ["Te", 0.6605, 0.4892, 0.9914], ["Te", 0.6599, 0.4892, 0.1284], ["Mo", 0.9958, 0.3233, 0.058], ["Te", 0.66, 0.9892, 0.9894], ["Te", 0.6598, 0.9905, 0.1292], ["O", 0.4488, 0.3565, 0.3561], ["O", 0.6828, 0.0832, 0.4836], ["O", 0.5278, 0.3829, 0.458], ["Zn", 0.7838, 0.2111, 0.6749], ["O", 0.865, 0.9912, 0.7676], ["Zn", 0.217, 0.0005, 0.5552], ["O", 0.7767, 0.6702, 0.7674], ["O", 0.5093, 0.5728, 0.5288], ["O", 0.476, 0.943, 0.359], ["O", 0.757, 0.542, 0.311], ["N", 0.9306, 0.3804, 0.5193], ["O", 0.3726, 0.7405, 0.4772], ["Ti", 0.8429, 0.6468, 0.826], ["Ti", 0.0236, 0.7835, 0.4448], ["Zn", 0.5631, 0.9686, 0.2461], ["O", 0.2073, 0.8943, 0.4278], ["O", 0.4335, 0.1722, 0.7656], ["O", 0.4324, 0.1132, 0.4309], ["O", 0.1232, 0.0333, 0.8786], ["Ti", 0.697, 0.5071, 0.4625], ["Zn", 0.3021, 0.865, 0.7824], ["O", 0.1981, 0.3095, 0.6369], ["O", 0.8234, 0.1605, 0.5991], ["O", 0.4524, 0.3958, 0.8107], ["Zn", 0.0279, 0.1058, 0.7933], ["Zn", 0.5765, 0.3904, 0.8641], ["Zn", 0.0977, 0.2323, 0.3889], ["Zn", 0.4054, 0.8849, 0.5777], ["Ti", 0.9855, 0.1907, 0.6234], ["O", 0.6852, 0.2755, 0.6412], ["O", 0.6977, 0.8253, 0.4685], ["Zn", 0.3442, 0.9818, 0.3754], ["O", 0.1059, 0.0062, 0.7732], ["O", 0.6339, 0.2856, 0.8292], ["Zn", 0.954, 0.5075, 0.4686], ["O", 0.4577, 0.8669, 0.7625], ["O", 0.9927, 0.7274, 0.3796], ["Zn", 0.8997, 0.5702, 0.272], ["O", 0.3085, 0.5777, 0.5879], ["Ti", 0.636, 0.6046, 0.6981], ["Ti", 0.2416, 0.6295, 0.6378], ["O", 0.1208, 0.5307, 0.8641], ["Zn", 0.2995, 0.6174, 0.4243], ["N", 0.6721, 0.5758, 0.8654], ["O", 0.6864, 0.4978, 0.5358], ["Zn", 0.1039, 0.165, 0.4991], ["O", 0.0349, 0.6033, 0.7332], ["O", 0.8347, 0.3767, 0.7153], ["Zn", 0.9718, 0.4064, 0.2616], ["O", 0.0698, 0.5081, 0.6395], ["O", 0.96, 0.7975, 0.6723], ["O", 0.0323, 0.4208, 0.7782], ["O", 0.4444, 0.8053, 0.2662], ["O", 0.3037, 0.2544, 0.7157], ["O", 0.2314, 0.5344, 0.707], ["Ti", 0.4266, 0.7855, 0.3332], ["O", 0.0981, 0.4919, 0.4318], ["Zn", 0.6309, 0.1103, 0.3468], ["Ti", 0.0128, 0.4424, 0.7106], ["Zn", 0.284, 0.4095, 0.6976], ["Zn", 0.511, 0.0911, 0.4889], ["Zn", 0.7452, 0.4381, 0.6685], ["Ti", 0.8586, 0.1337, 0.3188], ["N", 0.8718, 0.5136, 0.8232], ["O", 0.5621, 0.1175, 0.2314], ["N", 0.5487, 0.8572, 0.571], ["Zn", 0.2605, 0.0777, 0.7323], ["O", 0.225, 0.0444, 0.633], ["O", 0.6493, 0.5916, 0.4047], ["O", 0.3968, 0.7681, 0.8789], ["O", 0.0388, 0.7469, 0.8182], ["Ti", 0.303, 0.6145, 0.8566], ["O", 0.4107, 0.6186, 0.7945], ["Zn", 0.0643, 0.3609, 0.4876], ["O", 0.5981, 0.1879, 0.5476], ["Ti", 0.1154, 0.9297, 0.8315], ["O", 0.5306, 0.7268, 0.3641], ["O", 0.9408, 0.0328, 0.6485], ["O", 0.2895, 0.9739, 0.8317], ["Zn", 0.5089, 0.5682, 0.8449], ["Zn", 0.8018, 0.9616, 0.6969], ["Zn", 0.5286, 0.2766, 0.3998], ["Zn", 0.5171, 0.7373, 0.6257], ["O", 0.7039, 0.0378, 0.292], ["O", 0.5474, 0.3348, 0.2447], ["O", 0.8912, 0.836, 0.8417], ["O", 0.8295, 0.8319, 0.3679], ["O", 0.1486, 0.4672, 0.2421], ["Zn", 0.6799, 0.0002, 0.6044], ["Zn", 0.1041, 0.7317, 0.5622], ["O", 0.5634, 0.6165, 0.6348], ["O", 0.227, 0.9013, 0.7231], ["O", 0.2376, 0.683, 0.7907], ["Zn", 0.3, 0.2283, 0.6368], ["Zn", 0.2327, 0.3918, 0.5725], ["Zn", 0.6293, 0.9132, 0.5032], ["O", 0.8276, 0.2256, 0.3697], ["O", 0.9724, 0.0919, 0.3417], ["O", 0.1342, 0.2496, 0.8305], ["O", 0.2337, 0.377, 0.5015], ["O", 0.689, 0.0244, 0.6814], ["Zn", 0.4769, 0.1544, 0.2846], ["Zn", 0.8043, 0.3814, 0.3598], ["Ti", 0.762, 0.8242, 0.7857], ["O", 0.3741, 0.5123, 0.4156], ["Zn", 0.2825, 0.1929, 0.3329], ["Ti", 0.4643, 0.3473, 0.749], ["O", 0.7384, 0.5815, 0.6452], ["O", 0.4058, 0.7473, 0.6761], ["Zn", 0.0509, 0.7627, 0.7225], ["O", 0.046, 0.2085, 0.5614], ["O", 0.9973, 0.9189, 0.4578], ["O", 0.0573, 0.7278, 0.2696], ["N", 0.9754, 0.4953, 0.329], ["Zn", 0.0549, 0.3483, 0.8421], ["Zn", 0.2605, 0.0811, 0.4469], ["Ti", 0.8969, 0.7192, 0.6095], ["O", 0.9368, 0.6037, 0.5933], ["O", 0.8453, 0.4287, 0.2267], ["Ti", 0.4522, 0.1271, 0.8316], ["Ti", 0.0423, 0.5754, 0.8079], ["Zn", 0.9688, 0.4654, 0.5803], ["Ti", 0.4982, 0.5357, 0.3698], ["Zn", 0.2716, 0.9142, 0.6516], ["O", 0.0804, 0.694, 0.4895], ["O", 0.4114, 0.2173, 0.8763], ["Zn", 0.8202, 0.1323, 0.4342], ["O", 0.5508, 0.0506, 0.8474], ["N", 0.6227, 0.2714, 0.3389], ["O", 0.2307, 0.1286, 0.5124], ["O", 0.465, 0.2842, 0.6146], ["Ti", 0.1111, 0.4938, 0.361], ["Zn", 0.6859, 0.2893, 0.2307], ["Zn", 0.4258, 0.6707, 0.5291], ["N", 0.8809, 0.2323, 0.8714], ["Zn", 0.0469, 0.9636, 0.639], ["N", 0.2527, 0.6688, 0.3542], ["O", 0.0366, 0.856, 0.573], ["Zn", 0.7483, 0.3982, 0.7753], ["O", 0.1491, 0.3722, 0.3451], ["Ti", 0.3536, 0.6789, 0.7469], ["Zn", 0.5108, 0.9423, 0.696], ["Zn", 0.9931, 0.98, 0.387], ["Zn", 0.5319, 0.8845, 0.8354], ["O", 0.3581, 0.5196, 0.8858], ["O", 0.731, 0.9838, 0.3893], ["N", 0.2373, 0.7687, 0.61], ["O", 0.9499, 0.2396, 0.2667], ["Zn", 0.1363, 0.314, 0.2726], ["Ti", 0.6311, 0.5842, 0.5718], ["O", 0.7872, 0.4435, 0.4326], ["O", 0.6478, 0.8202, 0.8258], ["O", 0.7773, 0.7426, 0.5676], ["O", 0.1781, 0.1277, 0.3942], ["Zn", 0.8132, 0.6694, 0.3622], ["Ti", 0.5361, 0.1892, 0.6102], ["O", 0.851, 0.6731, 0.4675], ["Zn", 0.2745, 0.821, 0.4755], ["O", 0.3226, 0.0622, 0.3174], ["O", 0.4712, 0.4982, 0.7168], ["O", 0.9973, 0.1936, 0.4516], ["Zn", 0.8355, 0.8118, 0.4971], ["O", 0.9733, 0.2798, 0.6822], ["O", 0.6847, 0.7747, 0.7157], ["O", 0.3462, 0.9601, 0.5277], ["Zn", 0.1086, 0.6993, 0.3372], ["Zn", 0.4004, 0.4263, 0.4757], ["Zn", 0.2528, 0.2175, 0.8658], ["Zn", 0.7158, 0.1959, 0.8535], ["N", 0.2384, 0.2372, 0.2659], ["Ti", 0.5871, 0.4193, 0.3031], ["O", 0.5375, 0.5434, 0.302], ["O", 0.461, 0.0235, 0.6419], ["Ti", 0.6919, 0.8281, 0.3962], ["Zn", 0.7751, 0.229, 0.5336], ["O", 0.6351, 0.4328, 0.7286], ["H", 0.0592, 0.8064, 0.2648], ["H", 0.1959, 0.1567, 0.2449], ["H", 0.3201, 0.2947, 0.2472], ["H", 0.2164, 0.5502, 0.2502], ["H", 0.8752, 0.8607, 0.8748], ["H", 0.878, 0.1503, 0.8805], ["H", 0.6889, 0.6067, 0.9025], ["H", 0.8932, 0.2756, 0.9061]]}, "structure_after_r2scan": {"lattice_angstrom": [[12.271, 0.0, 0.0], [-6.135, 10.627, 0.0], [0.0, 0.0, 26.06]], "sites_fractional": [["Mo", 0.0765, 0.5867, 0.0546], ["Te", 0.7431, 0.2543, 0.986], ["Te", 0.7479, 0.2567, 0.1196], ["Mo", 0.2465, 0.9231, 0.0556], ["Te", 0.9151, 0.5922, 0.9841], ["Te", 0.9128, 0.5899, 0.1243], ["Mo", 0.0788, 0.0878, 0.0539], ["Te", 0.7469, 0.7586, 0.9881], ["Te", 0.7475, 0.7569, 0.1242], ["Mo", 0.2486, 0.4263, 0.0548], ["Te", 0.9131, 0.0853, 0.9847], ["Te", 0.9163, 0.0921, 0.1242], ["Mo", 0.4151, 0.7566, 0.0571], ["Te", 0.0827, 0.4239, 0.9847], ["Te", 0.0777, 0.4202, 0.1231], ["Mo", 0.4138, 0.2531, 0.0541], ["Te", 0.0807, 0.9206, 0.9857], ["Te", 0.0798, 0.9233, 0.1243], ["Mo", 0.5783, 0.5891, 0.0558], ["Te", 0.2478, 0.2583, 0.9856], ["Te", 0.2471, 0.2561, 0.1223], ["Mo", 0.7475, 0.9268, 0.056], ["Te", 0.4163, 0.5943, 0.9871], ["Te", 0.4131, 0.5885, 0.1261], ["Mo", 0.5746, 0.0857, 0.0549], ["Te", 0.2475, 0.7555, 0.9873], ["Te", 0.2437, 0.7536, 0.1248], ["Mo", 0.7488, 0.4278, 0.0534], ["Te", 0.4104, 0.0851, 0.9852], ["Te", 0.4119, 0.0889, 0.1252], ["Mo", 0.9152, 0.7559, 0.055], ["Te", 0.5783, 0.4226, 0.9861], ["Te", 0.5804, 0.4218, 0.1234], ["Mo", 0.9163, 0.2544, 0.0526], ["Te", 0.5786, 0.9213, 0.9865], ["Te", 0.5809, 0.9255, 0.1258], ["O", 0.4679, 0.3655, 0.3586], ["O", 0.7054, 0.0984, 0.4838], ["O", 0.5472, 0.3923, 0.4613], ["Zn", 0.8007, 0.2282, 0.6756], ["O", 0.8794, 0.0106, 0.7691], ["Zn", 0.2308, 0.0125, 0.5563], ["O", 0.7845, 0.6864, 0.7664], ["O", 0.5257, 0.5831, 0.5317], ["O", 0.494, 0.952, 0.3603], ["O", 0.7792, 0.5538, 0.3111], ["N", 0.9522, 0.3941, 0.5211], ["O", 0.3914, 0.7527, 0.4779], ["Ti", 0.8508, 0.6622, 0.8248], ["Ti", 0.0423, 0.7943, 0.4454], ["Zn", 0.5791, 0.9806, 0.2463], ["O", 0.2242, 0.9045, 0.4284], ["O", 0.4443, 0.1864, 0.7707], ["O", 0.4505, 0.1227, 0.4321], ["O", 0.1373, 0.0719, 0.8738], ["Ti", 0.7172, 0.5159, 0.4641], ["Zn", 0.3139, 0.8843, 0.7854], ["O", 0.2137, 0.328, 0.6384], ["O", 0.842, 0.1784, 0.6007], ["O", 0.4512, 0.4009, 0.8133], ["Zn", 0.0464, 0.1298, 0.7909], ["Zn", 0.5866, 0.4057, 0.8706], ["Zn", 0.1172, 0.2437, 0.3881], ["Zn", 0.4213, 0.899, 0.5796], ["Ti", 0.0021, 0.2041, 0.6248], ["O", 0.6987, 0.2916, 0.6431], ["O", 0.7152, 0.837, 0.4695], ["Zn", 0.3621, 0.9904, 0.3764], ["O", 0.1174, 0.0235, 0.7721], ["O", 0.6434, 0.3001, 0.836], ["Zn", 0.9741, 0.5201, 0.4697], ["O", 0.4707, 0.8884, 0.7657], ["O", 0.0103, 0.7372, 0.3802], ["Zn", 0.9159, 0.5738, 0.2697], ["O", 0.3297, 0.5969, 0.5899], ["Ti", 0.6508, 0.6226, 0.7008], ["Ti", 0.2592, 0.646, 0.6396], ["O", 0.1285, 0.5502, 0.8646], ["Zn", 0.32, 0.6288, 0.425], ["N", 0.6778, 0.5914, 0.8642], ["O", 0.7045, 0.51, 0.5383], ["Zn", 0.125, 0.18, 0.4999], ["O", 0.0491, 0.6199, 0.7323], ["O", 0.8466, 0.3891, 0.7186], ["Zn", 0.9988, 0.42, 0.2585], ["O", 0.0892, 0.522, 0.641], ["O", 0.9735, 0.8126, 0.6747], ["O", 0.0462, 0.4414, 0.7793], ["O", 0.4653, 0.8162, 0.2676], ["O", 0.3209, 0.2688, 0.715], ["O", 0.2523, 0.5558, 0.7089], ["Ti", 0.4453, 0.7953, 0.3344], ["O", 0.1161, 0.5032, 0.4324], ["Zn", 0.6509, 0.1201, 0.3479], ["Ti", 0.0246, 0.4578, 0.7117], ["Zn", 0.2993, 0.4261, 0.6997], ["Zn", 0.5276, 0.1048, 0.4909], ["Zn", 0.7569, 0.4514, 0.6733], ["Ti", 0.8825, 0.15, 0.3169], ["N", 0.8825, 0.5315, 0.8227], ["O", 0.5744, 0.1267, 0.229], ["N", 0.5663, 0.8737, 0.5717], ["Zn", 0.2759, 0.0929, 0.734], ["O", 0.2375, 0.0596, 0.6338], ["O", 0.6695, 0.5952, 0.4055], ["O", 0.4085, 0.7697, 0.8812], ["O", 0.0451, 0.765, 0.8128], ["Ti", 0.308, 0.6228, 0.8544], ["O", 0.4291, 0.6395, 0.7949], ["Zn", 0.0838, 0.374, 0.488], ["O", 0.6166, 0.1956, 0.5499], ["Ti", 0.1232, 0.9551, 0.8333], ["O", 0.5487, 0.7356, 0.3657], ["O", 0.955, 0.0479, 0.6521], ["O", 0.294, 0.9881, 0.835], ["Zn", 0.5121, 0.5747, 0.844], ["Zn", 0.813, 0.9781, 0.6984], ["Zn", 0.5491, 0.2879, 0.4024], ["Zn", 0.535, 0.7554, 0.627], ["O", 0.7245, 0.0592, 0.2906], ["O", 0.5698, 0.345, 0.2472], ["O", 0.904, 0.8526, 0.8435], ["O", 0.8446, 0.842, 0.3698], ["O", 0.1772, 0.4849, 0.2389], ["Zn", 0.6948, 0.0198, 0.6048], ["Zn", 0.1188, 0.7431, 0.564], ["O", 0.5813, 0.6352, 0.6376], ["O", 0.2422, 0.9184, 0.7246], ["O", 0.2517, 0.7008, 0.7918], ["Zn", 0.315, 0.244, 0.6368], ["Zn", 0.2535, 0.412, 0.5747], ["Zn", 0.6491, 0.9283, 0.5038], ["O", 0.8563, 0.2407, 0.3692], ["O", 0.9889, 0.1015, 0.3427], ["O", 0.1497, 0.2813, 0.8228], ["O", 0.2514, 0.3886, 0.5045], ["O", 0.7018, 0.0421, 0.6823], ["Zn", 0.4979, 0.1668, 0.2847], ["Zn", 0.8268, 0.3923, 0.3597], ["Ti", 0.7733, 0.8454, 0.7866], ["O", 0.3939, 0.5221, 0.4182], ["Zn", 0.3027, 0.2037, 0.334], ["Ti", 0.4759, 0.3592, 0.7514], ["O", 0.7523, 0.5945, 0.6487], ["O", 0.425, 0.7694, 0.6779], ["Zn", 0.0612, 0.7834, 0.7292], ["O", 0.0606, 0.2058, 0.5639], ["O", 0.014, 0.9272, 0.4589], ["O", 0.0737, 0.7331, 0.2679], ["N", 0.9967, 0.5044, 0.3274], ["Zn", 0.0595, 0.3652, 0.8443], ["Zn", 0.2786, 0.0913, 0.4473], ["Ti", 0.9129, 0.7323, 0.6121], ["O", 0.9531, 0.6165, 0.5964], ["O", 0.8659, 0.4326, 0.224], ["Ti", 0.4589, 0.1413, 0.838], ["Ti", 0.0541, 0.595, 0.8072], ["Zn", 0.9835, 0.4776, 0.5826], ["Ti", 0.5177, 0.543, 0.3717], ["Zn", 0.2832, 0.9285, 0.6531], ["O", 0.0983, 0.7062, 0.4913], ["O", 0.4191, 0.2347, 0.8797], ["Zn", 0.8415, 0.1447, 0.4334], ["O", 0.5548, 0.0639, 0.8565], ["N", 0.6434, 0.2821, 0.3414], ["O", 0.2507, 0.1413, 0.5126], ["O", 0.4799, 0.3006, 0.6131], ["Ti", 0.1307, 0.5038, 0.3616], ["Zn", 0.705, 0.2954, 0.2271], ["Zn", 0.4483, 0.6867, 0.5301], ["N", 0.8852, 0.2279, 0.8663], ["Zn", 0.0598, 0.9779, 0.6405], ["N", 0.2713, 0.6789, 0.3552], ["O", 0.0512, 0.8678, 0.5751], ["Zn", 0.7553, 0.4019, 0.7798], ["O", 0.1732, 0.3854, 0.3449], ["Ti", 0.3721, 0.7015, 0.748], ["Zn", 0.5248, 0.9622, 0.6985], ["Zn", 0.0093, 0.9907, 0.3888], ["Zn", 0.5405, 0.9019, 0.8402], ["O", 0.3457, 0.5069, 0.8782], ["O", 0.7425, 0.9958, 0.3895], ["N", 0.2532, 0.7842, 0.6121], ["O", 0.9787, 0.2535, 0.2655], ["Zn", 0.1665, 0.3345, 0.2714], ["Ti", 0.648, 0.5937, 0.5748], ["O", 0.8078, 0.4525, 0.434], ["O", 0.6649, 0.8491, 0.8275], ["O", 0.7924, 0.7537, 0.5698], ["O", 0.1957, 0.1378, 0.3948], ["Zn", 0.8319, 0.6804, 0.3628], ["Ti", 0.5514, 0.2049, 0.611], ["O", 0.8684, 0.6817, 0.4692], ["Zn", 0.2919, 0.8321, 0.477], ["O", 0.3449, 0.0746, 0.3188], ["O", 0.4868, 0.513, 0.7196], ["O", 0.0189, 0.2075, 0.4517], ["Zn", 0.8506, 0.8186, 0.4983], ["O", 0.9891, 0.2963, 0.6841], ["O", 0.6938, 0.7942, 0.718], ["O", 0.3614, 0.9722, 0.5289], ["Zn", 0.1225, 0.7042, 0.3361], ["Zn", 0.4194, 0.4372, 0.4782], ["Zn", 0.2804, 0.2714, 0.8598], ["Zn", 0.7203, 0.2135, 0.8684], ["N", 0.2628, 0.2507, 0.2666], ["Ti", 0.6103, 0.4278, 0.3058], ["O", 0.5596, 0.5526, 0.3046], ["O", 0.4739, 0.0407, 0.6433], ["Ti", 0.7082, 0.8415, 0.3973], ["Zn", 0.795, 0.2433, 0.5331], ["O", 0.6461, 0.4414, 0.7331], ["H", 0.0779, 0.8124, 0.2619], ["H", 0.2176, 0.1701, 0.2456], ["H", 0.3458, 0.3046, 0.2478], ["H", 0.2423, 0.5676, 0.2491], ["H", 0.8819, 0.8774, 0.8753], ["H", 0.8717, 0.15, 0.8465], ["H", 0.696, 0.6303, 0.9001], ["H", 0.8989, 0.2083, 0.9031]]}, "definitions": "The barrier for holes is the channel's valence edge less the insulator's, and that for electrons is the insulator's conduction edge less the channel's. By our own rule, the glass's valence edge passes over one filled level for every 20 anions, which in oxides usually puts it 0.2 to 0.7 eV under the highest, and with nitrogen can put it further. Its conduction edge passes over up to as many empty levels that are spread over fewer than ten atoms.", "run_times": ["r²SCAN and HSE06 on the channel in our DFT code, 2 runs (3 to 12 atoms): 17 to 235 s each on 16 vCPUs (AMD EPYC, Intel Xeon).", "melt, quench and vibrations of the glass with PET-MAD, 6 runs (127 atoms): 1,674 to 3,552 s each on 4 vCPUs (AMD EPYC, Intel Xeon).", "r²SCAN relaxation of the glass in our DFT code, 6 runs (127 atoms): 300 to 844 s each on 16 vCPUs (AMD EPYC, Intel Xeon).", "levels of the glass in our DFT code, once with HSE06 and twice with dielectric-dependent PBE0, 6 runs (127 atoms): 489 to 1,199 s each on 16 vCPUs (AMD EPYC, Intel Xeon).", "melt and quench of the film with PET-MAD, 16 runs (184 atoms): 2,825 to 3,711 s each on 4 vCPUs (AMD EPYC).", "relaxation of the sheet on the film with PET-MAD and D3, 16 runs (220 atoms): 609 to 1,200 s each on 4 vCPUs (AMD EPYC).", "r²SCAN+rVV10 relaxation of the stack in our DFT code, 16 runs (220 atoms): 137 to 630 s each on 16 vCPUs (AMD EPYC, Intel Xeon)."]}